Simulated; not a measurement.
{"formula": "Hf2PdSi2", "space_group": "P4/mbm", "property": "plasma frequency and Fermi velocity", "method": {"name": "r²SCAN", "program": "The DFT code and BoltzTraP2 26.3.1", "known_error": "In our tests on 28 metals, its plasma frequencies missed the measured ones by 13% in the median and were mostly too high, most of all in the magnets Fe and FeSn, at 1.7 and 2.6 times the measured."}, "notes": ["BoltzTraP2 interpolated the bands from 135 irreducible k-points. The sums over the Fermi surface are at 300 K, without spin–orbit coupling. The plasma frequency is Drude's, unscreened. All electrons are taken to have one mean free path λ, which isn't calculated. Correlations that make electrons heavier are left out."], "values": {"plasma_frequency_eV": 2.88, "rms_fermi_velocity_1e5_m_per_s": 3.83, "resistivity_times_mean_free_path_1e-16_ohm_m2": 26.4, "lowest_plasma_frequency_eV": 2.63, "highest_plasma_frequency_eV": 3.0, "resistivity_times_mean_free_path_along_best_axis_1e-16_ohm_m2": 23.4, "resistivity_times_mean_free_path_along_worst_axis_1e-16_ohm_m2": 35.3}, "structure": {"cell": {"a": 6.405, "c": 4.003}, "sites": [["Hf", "4g", 0.1724, 0.6724, 0], ["Pd", "2b", 0, 0, 0.5], ["Si", "4h", 0.3708, 0.8708, 0.5]], "relaxed_in": "r²SCAN", "starting_structure": "a calculated one from the Alexandria database"}, "ground_state": {"method": "r²SCAN", "program": "dft", "energy_above_hull_meV_per_atom": 53, "magnetic_order": "none"}, "notes_on_the_results": {"notes": ["The plasma frequency is 3.00 eV in the ab plane and 2.63 along c, with a root mean square of 2.88. On their own k-mesh, these sums have 0.36 states per eV and atom at the Fermi level.", "The resistivity times λ is 23.4 × 10⁻¹⁶ Ω m² in the ab plane and 35.3 along c, with a harmonic mean of 26.4."]}, "run_times": {"this_property": ["r²SCAN single point with band energies (10 atoms, 252 k-points, bands at 54 k-points): 21 s on 4 vCPUs (Intel Xeon).", "r²SCAN single point with band energies, 2 runs (10 atoms, 252 k-points): 11 s (bands at 135 k-points) and 18 s (bands at 320 k-points) on 16 vCPUs (Intel Xeon).", "BoltzTraP2, band interpolation and Boltzmann transport, 2 runs (10 atoms): 4 s (4 bands, 54 irreducible k-points) and 4 s (5 bands, 135 irreducible k-points) on 4 vCPUs (Intel Xeon).", "Together these used 9.7 vCPU-minutes."]}}